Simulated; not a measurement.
{"formula": "Y6In3Al", "space_group": "P2_1/m", "property": "orbital make-up of the electronic states", "method": {"name": "r²SCAN, with Löwdin's projections of the states", "program": "our DFT code", "known_error": "In our tests on 61 crystals, our DFT code and VASP agreed within 0.05 eV on a centre and 1 point on a share nine times in ten, but another choice of orbitals often changes a share by 10 to 60% of itself, and typically moves a centre by 0.1 eV, or by 0.3 for an early metal's d and 0.7 for a metal's p."}, "notes": ["Our DFT code projects the states on free atoms' orbitals, made orthogonal by Löwdin's method, and our own script averages over energy, so counts and shares are approximate.", "A shell's centre is the mean energy of the middle 80% of its filled states, over all its element's atoms, and its marks are the means around their 10% and 90% points. Its count includes its share of the bonds, so a formally empty shell has one too.", "Energies are from the Fermi level, and states are counted down to −17 eV. A shell may have gaps between its marks, so its centre is a mean and needn't be a level. Weight in a distant band can pull a mark far out, and the centre too.", "Densities of states are of both spins, and are converged to about 5%, except beside narrow peaks and in dips. Those at the Fermi level are averaged over about 0.1 eV, so beside a steep edge they take in its tail.", "The rest of the states lies in shells that aren't named, such as most elements' outer s, or in no orbital, as between the atoms. Most metals' empty p shells aren't projected on, so their neighbours' counts and shares take in part of that weight.", "The d shell of Y is wide enough to take in part of the neighbours' states, so its weight in the filled states and at the Fermi level can be too high.", "These states are calculated without spin–orbit coupling, which would split In 5p."], "caution": "The crystal's structure or ground state is in some doubt; see the notes after the results.", "values": {"filled_shells": {"Y 4d": {"electrons_per_atom": 2.1, "centre_eV": -1.57, "lower_mark_eV": -4.8, "upper_mark_eV": -0.2}, "In 5s": {"electrons_per_atom": 1.2, "centre_eV": -5.79, "lower_mark_eV": -7.1, "upper_mark_eV": -3.6}, "In 5p": {"electrons_per_atom": 2.3, "centre_eV": -1.92, "lower_mark_eV": -4.4, "upper_mark_eV": -0.6}, "Al 3p": {"electrons_per_atom": 2.3, "centre_eV": -1.86, "lower_mark_eV": -3.7, "upper_mark_eV": -0.7}}, "states_at_the_fermi_level_per_eV_per_atom": 0.55, "mean_states_per_eV_per_atom_in_ranges_from_the_fermi_level": {"−1.5 to 0 eV": 0.74, "−0.3 to 0 eV": 0.7, "0 to 0.3 eV": 0.65, "0 to 1.5 eV": 0.89}, "shares_at_the_fermi_level_percent": {"Y 4d": 75, "In 5p": 13, "Al 3p": 3, "In 5s": 1, "the rest": 7}, "states_at_the_fermi_level_per_eV_per_atom_of_its_element": {"Y 4d": 0.69, "In 5s": 0.018, "In 5p": 0.24, "Al 3p": 0.18}}, "structure": {"cell": {"a": 9.294, "b": 5.276, "c": 11.594, "beta": 107.18}, "sites": [["Y", "2e", 0.0357, 0.25, 0.41], ["Y", "2e", 0.2631, 0.25, -0.002], ["Y", "2e", 0.3661, 0.25, 0.3276], ["Y", "2e", 0.3966, 0.25, 0.6221], ["Y", "2e", 0.6509, 0.25, 0.1808], ["Y", "2e", 0.8404, 0.25, 0.8291], ["In", "2e", 0.1202, 0.25, 0.7158], ["In", "2e", 0.723, 0.25, 0.5329], ["In", "2e", 0.9742, 0.25, 0.1166], ["Al", "2e", 0.5471, 0.25, 0.8929]], "relaxed_in": "r²SCAN", "starting_structure": "a calculated one from the Alexandria database"}, "ground_state": {"method": "r²SCAN", "program": "our DFT code", "energy_above_hull_meV_per_atom": 83, "magnetic_order": "antiferromagnetic", "kind_of_order_is_decided_in_this_method": false}, "notes_on_the_results": {"notes": ["Within 1.5 eV of the Fermi level the density of states, per eV and atom and averaged over about 0.1 eV, is highest (1.08) at the upper end of that range. Within 1.5 eV of the Fermi level it is lowest (0.55) at the Fermi level.", "The remaining notes are on the crystal's structure and ground state.", "The magnetic order is undecided, since the lowest states are too close to rank with confidence. DFT often gives a metal weak moments that the real one lacks, so this one's may not be real."]}, "run_times": {"this_property": ["Our DFT code, r²SCAN single point with density of states (40 atoms, 84 k-points, 273-point k-mesh for the density of states, spin-polarised): 13 min on 16 vCPUs (Intel Xeon)."]}}